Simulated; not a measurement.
{"formula": "Be2GeSiAs4", "space_group": "I-4", "property": "point defect", "of": {"defect": "Si vacancy"}, "method": {"name": "HSE06 supercell at one k-point, with the atoms held where r²SCAN left them after a search in PBEsol, and corrected for its size", "program": "VASP 6.6.1, with our DFT code for the band gap and the permittivities, our DFT code for the step to the valence-band top, and pydefect 0.10.1 for the correction", "known_error": "This sort of defect wasn't checked systematically, but donors' levels deeper than 0.1 eV were 0.3 eV from measured ones on average, and anion vacancies' 0.5 eV. Any check of this hybrid's levels against measurement, here or in the notes, used r²SCAN's step from the supercell's highest filled level to the valence-band top. None was repeated with the hybrid's own step, which is used here. That step is calculated in our DFT code, and is taken to be the same in VASP."}, "notes": ["Charges from +2 to −4 were calculated, in a supercell of 48 atoms whose images lie 10.0 Å apart. There, at one mean-value k-point, away from Γ, VASP relaxed 44 defect structures with PBEsol, and then, with r²SCAN, the best at each charge that the defect held. A relaxation stops, often at its first step in the second functional, once it is predicted to gain under 4 meV more in the first or 8 meV in the second, and that gain is counted. One that runs out of steps may have up to 50 meV left. The size correction (after Kumagai and Oba) uses a static permittivity of 11.3 to 11.6 by axis.", "At a charge of −2 or above, the vacancy's holes can bond the anions around it in many ways. So further starting structures brought those anions together, or moved one towards the empty site. The most promising new structures, if any, were also relaxed in r²SCAN, and count where it finds them clearly lower. A still lower one isn't ruled out."], "caution": "Some of these results are doubtful; see the notes after them.", "values": {"host_band_gap_eV": 1.26, "stable_charges": [1, 0], "transition_levels": [{"charges": "+1/0", "above_valence_band_eV": 0.14, "below_conduction_band_eV": 1.12}]}, "structure": {"cell": {"a": 5.367, "c": 10.745}, "sites": [["Be", "2a", 0, 0, 0], ["Be", "2c", 0, 0.5, 0.25], ["Ge", "2b", 0, 0, 0.5], ["Si", "2d", 0, 0.5, 0.75], ["As", "8g", 0.2274, 0.2441, 0.1273]], "relaxed_in": "r²SCAN", "starting_structure": "a calculated one from the Open Quantum Materials Database"}, "ground_state": {"method": "r²SCAN", "program": "our DFT code", "energy_above_hull_meV_per_atom": 0, "magnetic_order": "none"}, "notes_on_the_results": {"notes": ["VASP then ran HSE06 on five of the defect's structures and on the perfect cell, with the atoms held. Those are the states that were stable in r²SCAN or might become so, and the hybrid hasn't tested any other charge. The valence-band top is the perfect cell's highest level, moved by HSE06's own step from its k-point to the true top, and the gap of 1.3 eV is HSE06's by our DFT code. The step from the perfect cell's highest filled level to the valence-band top is 0.63 eV, by two HSE06 runs in our DFT code on r²SCAN's structures: the perfect supercell at its one k-point, and the crystal's own cell on a k-mesh. Having only one k-point shifts that level, usually downwards through the exact exchange, and counting the step from it cancels that error.", "A hybrid can put a charge's structures and spins in another order than r²SCAN does, and tends to favour bonds between anions. So any other one that r²SCAN had relaxed was to be repeated too, if by r²SCAN's differences of energy it would come within 0.2 eV of being stable in HSE06, within 0.5 eV at a charge that HSE06 hadn't yet run, or within 0.8 eV where it has more such bonds than r²SCAN's choice. That added one run, at a charge of −2, but that changes none of the stable states.", "As the Fermi level rises through the gap, the defect's charge goes from +1 to 0. (+1/0) lies 0.14 eV above the valence-band top and 1.12 eV below the conduction-band bottom.", "Counting from the valence-band top, the study from r²SCAN's energies, in the same gap, has (+1/0) at 0.12 eV.", "At a charge of 0, one As atom nearby moves 2.1 Å, into the empty site, and then has 3 As at 2.46 to 2.49 Å. At a charge of +1, with one unpaired electron and 47% of the atoms' spin on one Ge, one As atom nearby moves 2.1 Å, into the empty site, and then has 3 As at 2.47 Å.", "At a charge of 0 and +1 it has in effect become As on Si's site beside a vacancy of As. No barrier to that change was calculated, so a plain vacancy may persist, with other levels. Only the nearest neighbours are listed, so longer bonds may be left out.", "Separate calculations, on this crystal or similar ones, suggest that, at a charge of −3 or −4, the vacancy may have a lower structure than this search found, in which an atom of another element has left its own site for the empty one. So the values that this is estimated to change most aren't given, and others may be off by some tenths of an eV. The other values and notes are for the structures that were found, which may persist behind a barrier that wasn't calculated.", "The remaining notes are on the crystal's structure and ground state.", "At its size, the gap in r²SCAN is typically 20 to 40% too narrow, by our tests, and can be under half the real one."]}, "run_times": {"this_property": ["Our DFT code, r²SCAN single point (8 atoms, 75 k-points): 5 s on 4 vCPUs (AMD EPYC).", "Our DFT code, HSE06 single point with band energies (8 atoms, 5×5×5 k-mesh, bands at 2 k-points): 59 s on 16 vCPUs (AMD EPYC).", "Our DFT code, r²SCAN single point with band energies (8 atoms, 128 k-points, bands at 4 k-points): 10 s on 4 vCPUs (AMD EPYC).", "Our DFT code, r²SCAN DFPT Γ-point phonons, permittivity and Born charges with their ground state (8 atoms, 128 k-points, 432-point k-mesh for the density and further k-points of its own for the field's response): 75 s on 16 vCPUs (AMD EPYC).", "pydefect, finite-size charge corrections, 45 runs: 2 to 3 s each on 4 vCPUs (AMD EPYC), summing to 92 s.", "Our DFT code, HSE06 single point of the perfect supercell for the step to the valence-band top (48 atoms, 1 k-point): 54 s on 16 vCPUs (Intel Xeon).", "Our DFT code, HSE06 single point with band edges for the step to the valence-band top (8 atoms, 125 k-points): 56 s on 16 vCPUs (Intel Xeon).", "Its runs, timed or not, include those on the perfect crystal, and the semilocal search for the defect's structures."]}}